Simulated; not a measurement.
{"formula": "Li8PbO6", "space_group": "R-3", "property": "point defect", "of": {"defect": "Li on Pb's site"}, "method": {"name": "HSE06 supercell at one k-point, with the atoms held where r²SCAN left them after a search in PBEsol, and corrected for its size", "program": "VASP 6.6.1, with our DFT code for the band gap and the permittivities, and pydefect 0.10.1 for the correction", "known_error": "This sort of defect wasn't checked systematically, but donors' levels deeper than 0.1 eV were 0.3 eV from measured ones on average, and anion vacancies' 0.5 eV; it binds localised holes less deeply than our study in r²SCAN, by up to 2 eV in the widest gaps."}, "notes": ["Charges from +3 to −3 were calculated, in a supercell of 90 atoms whose images lie 9.9 Å apart. There, at one mean-value k-point, away from Γ, VASP relaxed 31 defect structures with PBEsol, and then, with r²SCAN, the best at each charge that the defect held. A relaxation stops, often at its first step in the second functional, once it is predicted to gain under 4 meV more in the first or 8 meV in the second, and that gain is counted. One that runs out of steps may have up to 50 meV left. The size correction (after Kumagai and Oba) uses a static permittivity of 11.9 to 12.2 by axis.", "This Li has no valence electron left to give once the defect's charge is −3, so at +1 the further holes are on the host's atoms. Only the nearest neighbours are listed, so longer bonds may be left out.", "In such a compound of Pb, HSE06's gap may be too wide as well as too narrow, and the levels' depths err with it.", "The remaining notes are on the crystal's structure and ground state.", "The gap in r²SCAN is typically 20 to 30% too narrow, by our tests."], "caution": "Some of these results are doubtful; see the notes after them.", "values": {"host_band_gap_eV": 4.08, "stable_charges": null, "transition_levels": [{"charges": "+1/0", "above_valence_band_eV": null, "below_conduction_band_eV": null}, {"charges": "0/-2", "above_valence_band_eV": null, "below_conduction_band_eV": null}, {"charges": "-2/-3", "above_valence_band_eV": 1.93, "below_conduction_band_eV": 2.16}]}, "structure": {"cell": {"a": 5.521, "c": 15.626}, "sites": [["Li", "6c", 0, 0, 0.3491], ["Li", "18f", 0.0199, 0.3712, 0.8787], ["Pb", "3a", 0, 0, 0], ["O", "18f", 0.0083, 0.3559, 0.7507]], "relaxed_in": "r²SCAN", "starting_structure": "a measured one from the Crystallography Open Database"}, "ground_state": {"method": "r²SCAN", "program": "our DFT code", "energy_above_hull_meV_per_atom": 0, "magnetic_order": "none"}, "notes_on_the_results": {"notes": ["VASP then ran HSE06 on four of the defect's structures and on the perfect cell, with the atoms held. Those are the states that were stable in r²SCAN or might become so, and the hybrid hasn't tested any other charge. The valence-band top is the perfect cell's highest level, moved by r²SCAN's step from its k-point to the true top, and the gap of 4.1 eV is HSE06's by our DFT code. These values leave out spin–orbit coupling, which widens the ground state's gap by 0.02 eV.", "As the Fermi level rises through the gap, the defect's charge seems to go from +1 to 0, then −2, then −3. (+1/0) isn't settled, and came out 1.32 eV above the valence-band top and 2.76 eV below the conduction-band bottom. (0/−2) isn't settled: at a charge of −1, a further hole may well be held like the one before it, but this method can't show by how much. Whatever that state's energy, the charges 0 and −2 cross 1.69 eV above the valence-band top and 2.40 eV below the conduction-band bottom. The charge of 0 may not be stable at all, since the state at a charge of −1 may lie lower. (−2/−3) lies 1.93 eV above the valence-band top and 2.16 eV below the conduction-band bottom.", "Counting from the valence-band top, the study from r²SCAN's energies, in the same gap, has (+1/0) at 1.04 eV; (0/−2) unsettled at 1.32 eV; (−2/−3) at 2.67 eV. That study's energy at a charge of −2 isn't plain r²SCAN's, whose self-interaction tends to spread a carrier. The trapped hole's energy is taken from its orbital, as calculated in the same structure without that carrier. Not all of that study's levels are settled.", "At a charge of −3, it has 6 O at 2.23 to 2.29 Å and 6 Li at 2.51 to 2.58 Å, where Pb had 6 O at 2.19 Å and 2 Li at 2.75 Å. At a charge of −2, with one unpaired electron and 72% of the atoms' spin on one O, it has 5 O at 2.00 to 2.29 Å and 1 Li at 2.41 Å, where Pb had 6 O at 2.19 Å (of which 1 O is now 2.49 Å away). At a charge of 0, with one unpaired electron and 62% of the atoms' spin on one O, it has 5 O at 2.01 to 2.41 Å and 3 Li at 2.33 Å, where Pb had 6 O at 2.19 Å (of which 1 O is now 2.57 Å away), and lies 0.4 Å off the site, and one O atom has moved 1.6 Å off its site, and two O have formed a bond of 1.48 Å. At a charge of +1, it has 4 O at 1.92 to 1.94 Å and 3 Li at 2.23 Å, where Pb had 6 O at 2.19 Å (of which 2 O are now 2.62 Å away), and lies 0.7 Å off the site, and one O atom has moved 1.8 Å off its site, and two O have formed a bond of 1.48 Å.", "At a charge of +1, HSE06 leaves a force of 0.8 eV/Å, net of any in the perfect cell, on an atom, so that state might gain up to some tenths of an eV by relaxing. With self-interaction taken out, the study in r²SCAN traps a hole 2.67 eV from the valence-band top, at a charge of −2. Methods can differ by half an eV or more on such a carrier, even on one structure.", "In r²SCAN another spin lay about as low at a charge of 0. The hybrid wasn't run with that spin, so such a charge may be more stable than it seems here."]}, "run_times": {"this_property": ["Our DFT code, r²SCAN single point (15 atoms, 4×4×4 k-mesh): 6 s on 4 vCPUs (AMD EPYC).", "Our DFT code, HSE06 single point with band energies (15 atoms, 50 k-points, bands at 2 k-points): 29 s on 16 vCPUs (AMD EPYC).", "Our DFT code, r²SCAN single point with band energies (15 atoms, 196 k-points, bands at 4 k-points): 7 s on 4 vCPUs (AMD EPYC).", "Our DFT code, r²SCAN DFPT Γ-point phonons, permittivity and Born charges with their ground state (15 atoms, 4×4×4 k-mesh, further k-points of its own for the field's response): 15 s on 16 vCPUs (AMD EPYC).", "pydefect, finite-size charge corrections, 41 runs: 2 to 7 s each on 4 vCPUs, summing to 1.8 min.", "Its runs, timed or not, include those on the perfect crystal, and the semilocal search for the defect's structures."]}}